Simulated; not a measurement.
{"formula": "RbAuF4", "space_group": "I4/mcm", "property": "orbital make-up of the electronic states", "method": {"name": "r²SCAN, with Löwdin's projections of the states", "program": "our DFT code", "known_error": "In our tests on 61 crystals, our DFT code and VASP agreed within 0.05 eV on a centre and 1 point on a share nine times in ten, but another choice of orbitals often changes a share by 10 to 60% of itself, and typically moves a centre by 0.1 eV, or by 0.3 for an early metal's d and 0.7 for a metal's p."}, "notes": ["Our DFT code projects the states on free atoms' orbitals, made orthogonal by Löwdin's method, and our own script averages over energy, so counts and shares are approximate.", "A shell's centre is the mean energy of the middle 80% of its filled states, over all its element's atoms, and its marks are the means around their 10% and 90% points. Its count includes its share of the bonds, so a formally empty shell has one too.", "What a shell has below the lowest energy that is counted, as in the 2s bands of N, O and F, is left out, so its count can be short.", "Energies are from the valence-band top, and states are counted down to −12 eV, or −17 for Rb 4p. A shell may have gaps between its marks, so its centre is a mean and needn't be a level. Weight in a distant band can pull a mark far out, and the centre too.", "The shares of the highest filled and the lowest empty state are means over any states that are degenerate with them. Those within 0.3 eV can differ, since a flatter band nearby can outweigh that state.", "The rest of the states lies in shells that aren't named, such as most elements' outer s, or in no orbital, as between the atoms. Most metals' empty p shells aren't projected on, so their neighbours' counts and shares take in part of that weight.", "These states are calculated without spin–orbit coupling, which would split Au 5d and Rb 4p.", "The remaining notes are on the crystal's structure and ground state.", "In our tests on compounds of Rh, Ir, Pd, Pt or Au with oxygen or a halogen, the gap in r²SCAN was typically 30 to 50% narrower than HSE06's, which may itself be too wide.", "With spin–orbit coupling a gap in r²SCAN is usually too narrow, so it needn't be nearer the real one than the gap without."], "values": {"filled_shells": {"Rb 4p": {"electrons_per_atom": 6.0, "centre_eV": -7.3, "lower_mark_eV": -7.4, "upper_mark_eV": -6.6}, "Au 5d": {"electrons_per_atom": 8.6, "centre_eV": -2.61, "lower_mark_eV": -5.5, "upper_mark_eV": -0.2}, "F 2p": {"electrons_per_atom": 5.6, "centre_eV": -2.54, "lower_mark_eV": -5.1, "upper_mark_eV": -0.5}}, "shares_within_0.3_eV_of_the_valence_band_top_percent": {"F 2p": 55, "Au 5d": 43, "the rest": 2}, "shares_within_0.3_eV_of_the_conduction_band_bottom_percent": {"Au 5d": 50, "F 2p": 46, "the rest": 5}, "shares_of_the_highest_filled_state_percent": {"F 2p": 56, "Au 5d": 43, "the rest": 2}, "shares_of_the_lowest_empty_state_percent": {"Au 5d": 50, "F 2p": 44, "the rest": 7}}, "structure": {"cell": {"a": 6.169, "c": 11.95}, "sites": [["Rb", "4a", 0, 0, 0.25], ["Au", "4d", 0, 0.5, 0], ["F", "16l", 0.1577, 0.6577, 0.1135]], "relaxed_in": "r²SCAN", "starting_structure": "a measured one from the Crystallography Open Database"}, "ground_state": {"method": "r²SCAN", "program": "our DFT code", "energy_above_hull_meV_per_atom": 0, "magnetic_order": "none"}, "notes_on_the_results": {"notes": ["The highest energy at which Rb 4p holds most of the states is −7.16 eV, and the next band begins 1.10 eV above that."]}, "run_times": {"this_property": ["Our DFT code, r²SCAN single point with density of states (12 atoms, 5×5×5 k-mesh, 10×10×10 k-mesh for the density of states): 10 s on 16 vCPUs (AMD EPYC)."]}}